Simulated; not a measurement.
{"formula": "NaGdPo2", "space_group": "R-3m", "property": "magnetic ground state among collinear orders", "method": {"name": "r²SCAN+rVV10", "program": "dft", "known_error": "On compounds whose moments are Gd's in our tests, it told rightly whether a magnet has a net moment or is an antiferromagnet in 74 of 88, and gave a net moment to 14 of the 68 antiferromagnets."}, "notes": ["The moments are spins alone, and a site's is that within a sphere whose radius is about 0.4 of its atom's shortest bond.", "The values with spin–orbit coupling rest on a further run, with no atom moved and the spins started along c. All the others leave it out.", "Nearly all the compounds of Po from which the hull is built are copies of like elements' compounds, so a missing competing phase is likelier than usual.", "Without spin–orbit coupling, the gap in r²SCAN+rVV10 of a compound of Pb, Bi or Po can be far wider than the real one, as it is in PbTe and Bi₂Te₃.", "With spin–orbit coupling a gap in r²SCAN+rVV10 is usually too narrow, so it needn't be nearer the real one than the gap without.", "The nearest spins form triangles, whose three spins can't all be opposed. So a non-collinear order, which this search leaves out, may be lower."], "caution": "Some of these results are doubtful; see the notes after them.", "values": {"magnetic_order": "antiferromagnetic", "kind_of_order_is_decided_in_this_method": true, "net_moment_μB_per_formula_unit": 0.0, "site_moments_μB": {"Gd": [7.05, -7.05]}, "with_spin_orbit": {"sizes_of_spin_moments_μB": {"Gd": 7.01}}, "without_it_on_the_same_k_points": {"sizes_of_spin_moments_μB": {"Gd": 7.04}}, "list_of_orders": [{"order": "the ground state's order (spins opposed in 2/3 of the Gd–Gd pairs at 4.53 Å and 1/3 at 8.05 Å)", "energy_meV_per_magnetic_atom": -1.3}, {"order": "spins opposed in 2/3 of the Gd–Gd pairs at 4.53 Å and 2/3 at 8.05 Å", "energy_meV_per_magnetic_atom": -1.2}, {"order": "spins opposed in none of the Gd–Gd pairs at 4.53 Å and all at 8.05 Å", "energy_meV_per_magnetic_atom": -0.5}, {"order": "parallel spins", "energy_meV_per_magnetic_atom": 0}]}, "structure": {"cell": {"a": 4.53, "c": 22.839}, "sites": [["Na", "3a", 0, 0, 0], ["Gd", "3b", 0, 0, 0.5], ["Po", "6c", 0, 0, 0.2467]], "relaxed_in": "r²SCAN+rVV10", "starting_structure": "a guess, made by putting other elements into another crystal's structure, with its cell estimated from like compounds, by learned potentials and a fit to DFT's volumes"}, "ground_state": {"method": "r²SCAN+rVV10", "program": "dft", "energy_above_hull_meV_per_atom": 0}, "notes_on_the_results": {"notes": ["By their coarse meshes of k-points, the list's energies can be several meV off.", "Spins are opposed in 2/3 of the Gd–Gd pairs at 4.53 Å. The spins form alternating (101) layers, 3.9 Å apart.", "This is the lowest state found from four collinear starts. The list's distances and energies, per Gd, are from rougher runs with fewer k-points, on the structure relaxed from parallel spins. With the full k-points, and relaxed only where that promised a gain, this state lies 1.3 meV per Gd below parallel spins. Relaxing this order promised next to no gain, so its structure is the one to which the parallel start relaxed."]}}